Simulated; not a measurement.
{"formula": "SrIr2As2", "space_group": "I4/mmm", "property": "electric field gradients and quadrupole couplings", "method": {"name": "r²SCAN", "program": "dft", "known_error": "These runs use's own PAW data, which differ from the ground state's."}, "notes": ["The gradients are for atoms at rest. Vzz is the tensor's principal value of largest size. A coupling is the size of eQVzz/h, for the isotope's tabulated quadrupole moment Q (Stone, IAEA, INDC(NDS)-0833, 2021).", "Spin–orbit coupling is left out, which can move the gradients at and beside Ir. In our tests it moved some heavy elements' by next to nothing, and Bi's in Bi₂Se₃ by over half."], "caution": "Some of these results are doubtful; see the notes after them.", "structure": {"cell": {"a": 4.055, "c": 12.28}, "sites": [["Sr", "2a", 0, 0, 0], ["Ir", "4d", 0, 0.5, 0.25], ["As", "4e", 0, 0, 0.3634]], "relaxed_in": "r²SCAN", "starting_structure": "a calculated one from the Materials Cloud three-dimensional crystals database, as copied in the data set Massive Atomic Diversity"}, "values": {"sites": {"Sr": {"Vzz_1e21_V_per_m2": -2.27, "asymmetry": 0.0, "isotope": "87Sr", "quadrupole_coupling_size_MHz": 16.8, "highest_NQR_line_MHz": 2.79}, "Ir": {"Vzz_1e21_V_per_m2": 5.12, "asymmetry": 0.0, "Vzz_axis": "along c", "isotope": "191Ir", "quadrupole_coupling_size_MHz": 101, "highest_NQR_line_MHz": 50.5}, "As": {"Vzz_1e21_V_per_m2": -5.51, "asymmetry": 0.0, "isotope": "75As", "quadrupole_coupling_size_MHz": 41.4, "highest_NQR_line_MHz": 20.7}}}, "ground_state": {"method": "r²SCAN", "program": "dft", "energy_above_hull_meV_per_atom": 29, "magnetic_order": "none"}, "notes_on_the_results": {"notes": ["By Löwdin's projections in the DFT code, Ir's d orbitals hold 8.09 electrons, and dxy + dx²−y² − (dxz + dyz)/2 − dz² is −0.16, with z along the axis of Vzz. These counts move charge from anions to cations, so they compare only between sites with like neighbours, and to about 0.03 electron. A positive imbalance makes Vzz more positive, but uneven p orbitals, which aren't counted, often outweigh it.", "The gradient at Ir is less sure than the known error says.", "At Sr and As, a coarser mesh of k-points may change the gradient by up to a quarter, or by 0.04 × 10²¹ V/m² where it is small.", "The remaining notes are on the crystal's structure and ground state.", "The crystal lies 29 meV per atom above another structure of this formula, one built by analogy with a form of SrIr₂P₂, in space group P3_221."]}, "run_times": {"this_property": ["r²SCAN single point with electric field gradients (5 atoms, 4,000 k-points): 62 s on 4 vCPUs (Intel Xeon).", "r²SCAN single point with electric field gradients on a coarser k-mesh as a check (5 atoms, 1,944 k-points): 12 s on 4 vCPUs (Intel Xeon).", "r²SCAN single point (5 atoms, 864 k-points): 13 s on 4 vCPUs (Intel Xeon).", "Together these used 5.8 vCPU-minutes."]}}